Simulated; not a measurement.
{"material": "amorphous Zr₆₁Si₂₉Y₁₀ oxide", "nominal_atomic_percent": {"O": 66.1, "Si": 9.83, "Y": 3.39, "Zr": 20.68}, "how_its_cells_were_made": "The learned potential PET-MAD-S 1.6 cooled 6 melts of about 101 atoms (starting temperature 3800 to 4300 K) at 84 to 95 K/ps, with its pressure corrected to DFT's, to 45% of their starting temperature, and then to 300 K in a few ps. VASP, in r²SCAN+rVV10 without spin, then relaxed each glass's atoms and volume at 0 K. Springs kept the hot anions from pairing. So fast a quench leaves more disorder than a real glass has, and the composition may really crystallise or unmix.", "cell": "Number 1 of 6. One cell's values scatter about the glass's.", "atoms_in_the_cell": {"O": 68, "Si": 10, "Y": 4, "Zr": 21}, "structure": {"method": "A learned potential's quench, last relaxed in r²SCAN+rVV10 by our DFT code.", "cubic_cell_side_angstrom": 11.134, "positions_angstrom": {"O": [[2.16, 5.32, 0.74], [5.2, 5.01, 0.45], [4.89, 10.95, 11.07], [6.5, 2.64, 0.63], [10.62, 2.13, 7.97], [2.81, 4.16, 9.64], [8.97, 2.56, 1.71], [0.33, 2.7, 0.27], [5.12, 3.64, 7.11], [5.29, 7.98, 6.3], [1.35, 7.29, 10.37], [2.46, 2.76, 2.43], [7.83, 4.74, 10.75], [1.21, 11.01, 6.21], [9.72, 10.09, 5.1], [0.84, 9.31, 0.79], [8.63, 0.33, 7.65], [5.92, 0.59, 2.28], [2.6, 9.0, 3.21], [6.86, 4.93, 5.77], [8.04, 2.77, 7.4], [3.61, 0.77, 3.98], [4.99, 8.75, 8.74], [2.7, 8.87, 5.72], [2.81, 6.28, 5.31], [11.12, 3.43, 3.08], [10.11, 1.68, 5.18], [9.01, 5.47, 7.51], [4.83, 1.06, 8.69], [6.64, 3.93, 3.39], [7.34, 9.73, 5.67], [10.18, 11.02, 1.66], [3.45, 2.01, 10.72], [8.47, 0.77, 3.46], [9.45, 5.23, 4.04], [1.03, 0.57, 3.51], [7.17, 10.16, 10.03], [2.86, 0.12, 1.38], [10.35, 4.76, 9.72], [3.57, 6.64, 8.04], [0.14, 6.52, 7.84], [8.7, 1.99, 9.83], [2.48, 1.86, 7.55], [9.14, 8.23, 6.96], [6.67, 1.73, 4.88], [5.21, 8.85, 1.64], [4.11, 7.42, 11.03], [0.32, 7.83, 5.52], [1.97, 8.89, 8.12], [7.4, 6.19, 1.99], [1.83, 2.59, 4.89], [8.59, 7.48, 4.68], [5.96, 3.55, 9.46], [5.09, 10.69, 6.59], [2.55, 10.8, 9.85], [0.55, 4.94, 5.71], [3.51, 6.61, 2.59], [5.12, 9.45, 4.25], [5.7, 6.84, 3.75], [0.71, 5.86, 3.08], [9.51, 8.4, 1.04], [6.82, 7.5, 11.09], [6.18, 6.35, 8.24], [11.1, 8.83, 3.04], [3.92, 4.05, 4.36], [9.93, 5.21, 1.35], [10.58, 10.07, 9.44], [9.3, 7.17, 9.6]], "Si": [[5.69, 9.53, 5.75], [10.02, 5.98, 8.74], [3.38, 0.42, 11.03], [10.59, 9.48, 1.64], [10.53, 4.91, 2.84], [5.03, 7.4, 7.86], [9.07, 1.81, 8.23], [6.35, 4.07, 10.98], [8.77, 8.86, 5.53], [2.31, 1.62, 3.61]], "Y": [[8.78, 9.35, 8.8], [6.49, 1.09, 10.06], [1.64, 7.4, 1.72], [3.2, 10.75, 7.55]], "Zr": [[5.37, 6.76, 1.6], [7.39, 5.84, 3.96], [6.99, 4.56, 7.76], [1.85, 7.35, 6.86], [3.86, 7.69, 4.29], [8.61, 6.73, 0.43], [2.15, 3.37, 0.5], [2.91, 6.14, 10.12], [0.72, 1.75, 6.44], [10.18, 6.26, 5.85], [7.12, 2.08, 2.61], [8.36, 0.73, 5.5], [5.6, 9.03, 10.67], [1.1, 9.31, 9.9], [1.06, 9.63, 4.59], [5.54, 3.4, 5.13], [2.0, 4.62, 4.29], [4.4, 10.56, 2.57], [9.66, 3.41, 11.08], [10.3, 1.45, 2.94], [3.93, 2.79, 8.58]]}}, "density": {"method": "The volume that VASP's r²SCAN+rVV10 gave after the learned potential's quench.", "known_error": "It was 4% from the measured density (root mean square) in 45 oxide glasses and dense films.", "g_per_cm3": 4.38}, "thermal_conductivity": {"method": "Calculated by the harmonic theory of Allen and Feldman, in r²SCAN+rVV10 without spin, by our plane-wave PAW DFT code. That relaxed the cell's atoms again at its volume, to 0.003 eV/Å, and found its force constants by perturbation theory, at 500 eV and Γ. They were interpolated to 4×4×4 wavevectors, with the long-ranged forces of the Born charges. A mode's diffusivity sums its couplings to the others by the heat flux, and we gave that sum's delta function a Gaussian's standard deviation of 1.2 meV, which is four spacings of the lower half of the modes. The modes have Bose–Einstein statistics, and the structure is frozen at every temperature. Anharmonicity, the long free paths of sound waves, any electrons' heat and a film's interfaces are left out.", "known_error": "It usually reads low, and it failed its check on films. For about 55 bulk oxide glasses at room temperature, it gave a median 0.8 of the measured value, and 0.65 to 1.1 for eight in ten. About a quarter of those were measured as diffusivities, which we multiplied by our own heat capacities. For 19 oxide and nitride films the median was 0.8 too, but that range was 0.5 to 1.6, and it predicted the changes between one laboratory's films no better than assuming none. In–Zn and In–Ga–Zn oxides read 0.45 to 0.75, and no oxide of Hf or Zr could be checked. Other temperatures are nearly unchecked, and the cold values can be much lower still, as Si₃N₄'s was at 100 K.", "at_300_k_w_per_m_k": 0.815, "along_x_y_and_z_at_300_k_w_per_m_k": [0.823, 0.797, 0.826], "by_temperature_w_per_m_k": {"100 K": 0.423, "150 K": 0.578, "200 K": 0.685, "250 K": 0.761, "300 K": 0.815, "400 K": 0.886, "500 K": 0.926, "600 K": 0.952}}, "dielectric_response": {"method": "Perturbation theory in r²SCAN+rVV10 by our DFT code, on a shifted 2×2×2 mesh, with the ions' part from the harmonic modes at Γ. One soft mode can dominate that part in a cell.", "known_error": "These weren't themselves checked against measurements. In 356 oxide cells both constants were a median 2% above those of a method in VASP, whose static constant erred by about 25% against measured oxides. That one was 1.6 to 1.8 times too high for five of nine films with much La or Zr, and only 0.4 to 0.6 of the four highest measured constants, those of Nb₂O₅, SrTa₂O₆, LaLuO₃ and a bismuth borate.", "electronic_dielectric_constant": 3.72, "static_dielectric_constant": 15.8, "mean_born_charges_e": {"O": -2.28, "Si": 3.51, "Y": 3.81, "Zr": 4.99}}, "run_times": ["r²SCAN+rVV10 relaxation, perturbation theory with a field and Allen–Feldman sums in our DFT code (103 atoms): 608 s on 16 vCPUs (AMD EPYC)."]}